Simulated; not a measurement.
{"formula": "Tl2ReBr2Cl4", "space_group": "I4/mmm", "property": "Bader charges", "method": {"name": "r²SCAN+rVV10, with Bader's analysis of the density", "program": "our DFT code", "known_error": "In our tests on over 100 crystals, our DFT code's and VASP's mean charges of an element differed by 0.01 e in the median, and by about 0.3 e at most, in perchlorates, where our DFT code's match a calculation with all the electrons."}, "notes": ["A Bader charge is not an oxidation state: in a salt it's usually smaller, and in an alloy it also counts how the atoms share the space.", "Our own script averages the atoms' charges, and gives any maximum of the density on a bond between two like atoms of a non-metal or metalloid to those atoms.", "The values leave out spin–orbit coupling.", "The remaining notes are on the crystal's structure and ground state.", "Without a U, the gap in r²SCAN+rVV10 of a compound with moments on an open d shell can be several times too narrow.", "With spin–orbit coupling a gap in r²SCAN+rVV10 is usually too narrow, so it needn't be nearer the real one than the gap without.", "The magnetic orders were compared without spin–orbit coupling, which is strong on Re, and can change which is lowest.", "r²SCAN+rVV10 can choose the wrong magnetic order, or give one to a crystal that really has none."], "structure": {"cell": {"a": 6.962, "c": 10.051}, "sites": [["Tl", "4d", 0, 0.5, 0.25], ["Re", "2a", 0, 0, 0], ["Br", "4e", 0, 0, 0.2498], ["Cl", "8h", 0.2391, 0.2391, 0]], "relaxed_in": "r²SCAN+rVV10", "starting_structure": "a calculated one from the Alexandria database"}, "values": {"mean_charges_e": {"Tl": 0.78, "Re": 1.7, "Br": -0.48, "Cl": -0.58}, "mean_basin_volumes_Å3": {"Tl": 29.9, "Re": 13.6, "Br": 30.9, "Cl": 27.1}}, "ground_state": {"method": "r²SCAN+rVV10", "program": "our DFT code", "energy_above_hull_meV_per_atom": 1, "magnetic_order": "antiferromagnetic"}, "notes_on_the_results": {"notes": ["The remaining notes are on the crystal's structure and ground state.", "The crystal's relaxation began in space group C2/m with 9 atoms in the primitive cell, and ended within 0.03 Å of the higher symmetry of space group I4/mmm."]}, "run_times": {"this_property": ["Our DFT code, r²SCAN+rVV10 single point with Bader charges (18 atoms, 90 k-points, spin-polarised): 16 s on 16 vCPUs (AMD EPYC)."]}}